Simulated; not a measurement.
{"step": "HfH(cyclo[CCHCHCHCH])(NH)* → HfH(cyclo[CCHCHCHCH])* + NH*", "face": "HfN(100)", "about": "Part of a network of reactions for the thermal atomic layer deposition of HfN on itself. The slab was cut from the crystal at rev-vdW-DF2's lattice (a = 4.529 Å), and is 6.9 Å thick, with its lowest 50% of atoms held and Hf and N outermost. In rev-vdW-DF2 it had the lowest surface energy of 6 endings with the film's own formula, of 6 low-index faces that aren't polar, each in its smallest cell. In rev-vdW-DF2's tests of this slab with Cl, CO and an adatom, a finer k-mesh than the energies' moved an energy of adsorption by up to 0.02 eV (1.1%), a wider cell (where the site was the same) by 0.01 eV (0.6%), and more held layers by 0.07 eV (3.0%), where the percentages are of those energies' mean size. Its low work function can bring the program's warning of density in the vacuum, but 7.5 Å more vacuum moved the energies of NH₃, NH₂ and Br by at most 0.001 eV (0.1% of their binding). Vibrations are taken on a rigid slab, so by the reduced mass the stretch of a bond to one of its N, other than H's, can be a quarter or more too low.", "method": "Plane-wave PAW DFT in our DFT code. rev-vdW-DF2 made the structures and vibrations, from starts that learned potentials proposed, and r²SCAN+rVV10, optB88-vdW and RPBE are single points on those structures. optB88-vdW is close kin to rev-vdW-DF2, so their agreement shows little, and RPBE has no dispersion, so it binds large fragments too weakly. A star marks what is adsorbed. Each fragment is alone in its cell on a clean face, where a film that grows is crowded and rough. Energies are electronic, with no zero-point energy unless they say so. The slab is Hf40N40, with its lowest 40 atoms held, in a cell of 1.03 nm² by 25 Å, with a dipole correction. Its k-mesh is 2×2 shifted for structures and 3×3 for energies, which are extrapolated from a Gaussian smearing of 0.2 eV. Each energy had a search for lower electronic states. rev-vdW-DF2's also tested for a magnet, and the other methods have spin only where it found one. Wavenumbers are with the slab held still, so by the reduced mass the stretch of a bond to one of its atoms is too low, by up to about half where that atom is much the lighter. Reactants and products are each at their lowest found, and apart, from runs that aren't among those timed here. Atoms count as bonded within 1.22 times the sum of their covalent radii plus 0.1 Å, and hollows of different stacking aren't told apart.", "search": "The learned potential PET-MAD began 18 scans and 40 guesses with the bonds half made, and refined the lowest, which it also tried at 24 other places. Another learned potential climbed from 32 copies of the lowest tops. DFT tried 1 of the lowest paths, and a lower one may exist. Moves between sites and conformers are taken to be faster than the step. One calculator jumped between all these structures, which is the likely cause of any warning on its trajectory's energy.", "known_errors": ["Against 15 barriers of small molecules on Ru, Rh, Ir and NiAl, derived from measurements (three are those of functionals that match molecular beams, one of them RPBE), the mean absolute error was 0.41 eV (46% of the mean size) in rev-vdW-DF2, 0.50 (55%) in r²SCAN+rVV10, 0.35 (39%) in optB88-vdW and 0.16 (18%) in RPBE. On average rev-vdW-DF2 put the 7 from the gas 0.56 eV (77%) too low, the 5 splittings on the surface 0.29 eV (31%) too low and the 3 recombinations 0.28 eV (22%) too high. In rev-vdW-DF2, 29 differences between them of over 0.2 eV (0.87 on average) were 58% off, and 86% had the right sign. So rev-vdW-DF2 missed our pass mark (0.2 eV and 25%, with differences under 50% off and 85% right in sign). RPBE met it. Trends between faces are barely tested. No measured case had a halogen, a precursor or a large ligand, or was on Mo or a silicide.", "In all 26 whole reactions that were checked against tabulated enthalpies (of metal halides, carbonyls and RuO₄), all four methods put the way from the gaseous precursor to the film too far uphill, by a mean 1.6 to 1.9 eV a molecule (47% to 57% of the mean size). Their spread doesn't show this error, and how it's shared among the steps is unknown.", "A random 162 steps were searched again on PET-MAD alone, about three times as hard and from another seed. In rev-vdW-DF2 its top was over 0.1 eV lower (about 14% of a typical barrier) in 24, and that much higher in 11. Only 10 of the lower ones were converged saddles that lead to the products, and those were at most 0.5 eV lower.", "As a test of the program alone, VASP made r²SCAN+rVV10 single points on the same structures for 1099 steps of smaller fragments without spin. Its barriers differed from our DFT code's by a mean 0.004 eV (0.6% of their mean size), and by at most 0.03."], "outcome": "The top is a saddle that was converged on DFT's forces, with a negative curvature along its mode. DFT relaxations from its two sides gave the structures before and after it. Those could stop at 0.05 eV/Å, so either may be a shelf and no true minimum.", "top_above_the_reactants_eV": {"rev-vdW-DF2": 2.3, "r²SCAN+rVV10": 2.2, "optB88-vdW": 2.24, "RPBE": 2.22, "range": "0.10 eV, 4% of their mean size (0.10 eV without RPBE)"}, "reaction_energy_eV": {"rev-vdW-DF2": 2.05, "r²SCAN+rVV10": 1.97, "optB88-vdW": 1.93, "RPBE": 1.75, "range": "0.30 eV, 16% of their mean size (0.12 eV without RPBE)", "signs": "agree"}, "rates": {"about": "By transition-state theory, at kT/h over the highest in free energy of the top and the two sides, with no tunnelling, diffusion or count of equivalent paths. Where two fragments meet, a constant is per site, and is to be multiplied by both coverages. The adsorbate's atoms vibrate harmonically on a rigid slab, with imaginary modes and those under 50 cm⁻¹ raised to that, which understates the entropy of what is loosely bound.", "°C": [200, 300, 400], "forward": {"rev-vdW-DF2_zero_point_change_to_the_top_eV": -0.02, "rev-vdW-DF2_prefactor_over_the_top_at_300_°C_per_s": "2.5e+12", "log10_rate_constant_per_s": {"rev-vdW-DF2": [-11.9, -7.6, -4.6], "r²SCAN+rVV10": [-10.8, -6.8, -3.9], "optB88-vdW": [-11.2, -7.1, -4.2], "RPBE": [-11.1, -7.0, -4.1], "range": [1.1, 0.8, 0.7], "range_without_RPBE": [1.1, 0.8, 0.7]}}, "backward": {"rev-vdW-DF2_zero_point_change_to_the_top_eV": -0.01, "rev-vdW-DF2_prefactor_over_the_top_at_300_°C_per_s": "7.9e+11", "log10_rate_constant_per_s": {"rev-vdW-DF2": [9.3, 9.8, 10.1], "r²SCAN+rVV10": [9.5, 9.9, 10.2], "optB88-vdW": [8.7, 9.3, 9.6], "RPBE": [6.9, 7.8, 8.4], "range": [2.6, 2.1, 1.8], "range_without_RPBE": [0.8, 0.6, 0.6]}}}, "in_rev-vdW-DF2": {"apart": {"HfH(cyclo[CCHCHCHCH])(NH)*": "Hf to 4 Hf and 1 N; C to 1 Hf; H to 1 Hf; N to 1 Hf", "HfH(cyclo[CCHCHCHCH])*": "Hf to 4 Hf and 1 N; C to 1 Hf; H to 1 Hf", "NH*": "N to 1 Hf"}, "along_the_path": {"before": {"eV_against_the_top_on_the_structures_mesh": -2.19, "parting_Hf1–N12_Å": 1.98, "bonded": "Hf to 4 Hf and 1 N; C to 1 Hf; H to 1 Hf; N to 1 Hf"}, "top": {"eV_against_the_top_on_the_structures_mesh": 0.0, "parting_Hf1–N12_Å": 3.29, "bonded": "Hf to 4 Hf and 1 N; C to 1 Hf; H to 1 Hf; N to 2 Hf"}, "after": {"eV_against_the_top_on_the_structures_mesh": -0.06, "parting_Hf1–N12_Å": 3.79, "bonded": "Hf to 4 Hf and 1 N; C to 1 Hf; H to 1 Hf; N to 2 Hf"}}, "at_the_top": {"bonds_to_the_slab_Å": {"Hf1–N(s)": [2.14], "Hf1–Hf(s)": [3.03, 3.09, 3.23, 3.31], "C2–Hf(s)": [2.28], "H11–Hf(s)": [2.04], "N12–Hf(s)": [2.16, 2.19]}, "own_bonds_Å": {"Hf1–C2": 2.36, "Hf1–C3": 2.41, "C2–C3": 1.45, "Hf1–C5": 2.54, "C3–C5": 1.43, "Hf1–C7": 2.54, "C5–C7": 1.42, "Hf1–C9": 2.42, "C2–C9": 1.45, "C7–C9": 1.43, "Hf1–H11": 2.0}, "bader_charge_e": -1.42, "bader_charges_e": {"Hf1": 1.52, "C2": -0.58, "C3": -0.2, "C5": -0.17, "C7": -0.17, "C9": -0.21, "N12": -1.36}, "work_function_eV": {"clean": 2.87, "with_it": 3.42}, "d_band_centre_of_the_bonded_atoms_when_clean_eV": 1.44, "moment_of_the_cell_μB": 0.84, "largest_move_of_a_slab_atom_Å": 0.31, "wavenumbers_cm-1": "10i 55 79 131 142 185 212 244 285 318 357 469 516 589 627 652 751 765 773 801 834 837 855 1000 1007 1040 1079 1094 1135 1255 1313 1325 1368 1394 3092 3098 3111 3127 3262", "structure_Å": "Hf1 0.00 0.00 2.15; C2 2.00 -1.22 2.36; C3 2.19 -0.02 3.16; H4 2.87 0.79 2.91; C5 1.34 -0.05 4.30; H6 1.26 0.72 5.07; C7 0.60 -1.27 4.26; H8 -0.13 -1.59 5.00; C9 1.02 -1.98 3.10; H10 0.65 -2.97 2.82; H11 -1.84 0.75 1.97; N12 0.52 3.22 1.70; H13 1.31 3.45 2.33; Hf(s) 2.17 -1.22 0.09; Hf(s) -0.96 -2.31 -0.02; Hf(s) 1.12 1.92 0.08; Hf(s) -2.02 0.80 -0.06; N(s) 0.09 -0.19 0.02; Hf(s) 0.10 4.71 0.14"}}, "run_times": ["a search for a fragment's poses with the learned potential PET-MAD (93 atoms): 514 s on 16 vCPUs (AMD EPYC).", "a search for a step's saddles with the learned potential PET-MAD (93 atoms): 1,086 s on 16 vCPUs (Intel Xeon).", "rev-vdW-DF2 search for a saddle and its ends in our DFT code, with the learned potential PET-MAD choosing the steps (93 atoms): 1,266 s on 16 vCPUs (Intel Xeon).", "rev-vdW-DF2 relaxation of a slab in our DFT code (80 atoms): 41 s on 16 vCPUs (AMD EPYC).", "rev-vdW-DF2 single point on a slab in our DFT code, with a search for lower electronic states, 3 runs (80 to 93 atoms): 50 to 851 s each on 16 vCPUs (AMD EPYC, Intel Xeon).", "r²SCAN+rVV10 single point on a slab in our DFT code, with a search for lower electronic states, 2 runs (80 to 93 atoms): 185 to 997 s each on 16 vCPUs (AMD EPYC).", "optB88-vdW single point on a slab in our DFT code, with a search for lower electronic states, 2 runs (80 to 93 atoms): 68 to 2,192 s each on 16 vCPUs (AMD EPYC, Intel Xeon).", "RPBE single point on a slab in our DFT code, with a search for lower electronic states, 2 runs (80 to 93 atoms): 60 to 700 s each on 16 vCPUs (AMD EPYC, Intel Xeon).", "searches for saddles and their ends with a learned potential, and not DFT (93 atoms): 16 s on one shared H100.", "rev-vdW-DF2 force constants of an adsorbate by finite differences in our DFT code, 3 runs (93 atoms): 932 to 1,231 s each on 16 vCPUs (AMD EPYC, Intel Xeon)."]}